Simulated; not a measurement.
{"formula": "CsInCl3", "space_group": "I4/m", "property": "relaxed structure and ground state", "method": {"name": "HSEsol", "program": "dft", "in_general": "The crystal is relaxed with density functional theory in a plane-wave PAW code, using HSEsol, a hybrid of PBEsol with a quarter of exact exchange at short range, with spin. DFT starts from a learned potential's guess (PET-MAD or PET-OMat) where that lies near the starting structure, and from the starting structure too where the guess goes far. A few collinear magnetic orders are tried wherever a moment survives, and the relaxation keeps the starting symmetry unless such an order lowers it. All this is at 0 K, for perfectly ordered crystals, without zero-point energy, spin–orbit coupling, a Hubbard U or long-range dispersion forces. Here r²SCAN relaxes each crystal first and searches its magnetic orders. HSEsol then relaxes it again on a coarser k-mesh, and its energy is corrected to the usual mesh by the change that r²SCAN shows between the two. In HSE06, where we tested it, that leaves an error of about 2 meV per atom in an insulator, and up to 20 in a metal. Where both functionals give a crystal no moments and a gap of over 0.15 eV, and r²SCAN shows that the coarser mesh displaces its structure, that is corrected in the same way.", "caveats": ["HSEsol keeps HSE06's screening length, which HSE06's authors chose partly by its agreement with 13 solids' measured band gaps, and this crystal may have been among them."]}, "values": {"volume_Å3_per_atom": 31.34, "density_g_per_cm3": 3.75, "formation_energy_eV_per_atom": -1.596, "band_gap_eV": 2.7, "least_direct_gap_eV": 2.84, "magnetic_order": "none"}, "structure": {"cell": {"a": 16.9, "c": 10.974}, "sites": [["Cs", "4d", 0, 0.5, 0.25], ["Cs", "16i", 0.1092, 0.2122, 0.2197], ["In", "2a", 0, 0, 0], ["In", "2b", 0, 0, 0.5], ["In", "8h", 0.0925, 0.6936, 0], ["In", "8h", 0.244, 0.4171, 0], ["Cl", "4e", 0, 0, 0.2725], ["Cl", "8h", 0.0487, 0.8351, 0], ["Cl", "8h", 0.0489, 0.3504, 0], ["Cl", "8h", 0.1363, 0.5536, 0], ["Cl", "8h", 0.2342, 0.74, 0], ["Cl", "8h", 0.3637, 0.5608, 0], ["Cl", "16i", 0.0937, 0.6983, 0.2311]], "relaxed_in": "HSEsol", "starting_structure": "a calculated one from the Open Quantum Materials Database", "before_relaxation": {"space_group": "I4/m", "cell": {"a": 17.144, "c": 11.125}, "sites": [["Cs", "4d", 0, 0.5, 0.25], ["Cs", "16i", 0.1081, 0.2121, 0.2206], ["In", "2a", 0, 0, 0], ["In", "2b", 0, 0, 0.5], ["In", "8h", 0.0928, 0.6943, 0], ["In", "8h", 0.244, 0.4163, 0], ["Cl", "4e", 0, 0, 0.2711], ["Cl", "8h", 0.0482, 0.8363, 0], ["Cl", "8h", 0.0486, 0.351, 0], ["Cl", "8h", 0.1374, 0.5544, 0], ["Cl", "8h", 0.2351, 0.7421, 0], ["Cl", "8h", 0.3642, 0.5626, 0], ["Cl", "16i", 0.0942, 0.6995, 0.2325]]}}, "notes_on_the_results": {"notes": ["Relaxed CsInCl₃: space group I4/m, 50 atoms in the primitive cell, 31.34 Å³ per atom, 3.75 g/cm³", "Neighbours: Cs1 has 12 Cl (4 at 3.69, 4 at 3.71 and 4 at 3.82 Å) [CsCl₁₂ cuboctahedron]. Cs2 has 11 Cl at 3.43 to 4.11 Å. In1 has 6 Cl (4 at 2.91 and 2 at 2.99 Å) [InCl₆ octahedron]. In2 and In3 have 6 Cl at 2.48 to 2.54 Å [InCl₆ octahedron]. In4 has 7 Cl at 2.94 to 3.49 Å [distorted InCl₇ pentagonal bipyramid]. Cl1, Cl2, Cl4 and Cl7 have 2 In (1 at 2.48 to 2.54 and 1 at 2.91 to 3.06 Å) (159 to 180° apart) and 4 Cs at 3.65 to 4.11 Å. Cl3 has 2 In at 2.50 and 3.49 Å and 4 Cs (2 at 3.51 and 2 at 3.82 Å). Cl5 has 2 In at 2.52 and 3.10 Å (167° apart) and 4 Cs (2 at 3.53 and 2 at 3.89 Å). Cl6 has 3 In (1 at 2.52, 1 at 3.16 and 1 at 3.42 Å) and 2 Cs at 3.43 Å.", "Formation energy: −1.596 eV per atom, from bcc Cs (space group Im-3m), tetragonal In (space group I4/mmm) and Cl₂ molecules.", "Magnetism: no moments.", "r²SCAN had relaxed the crystal to 32.38 Å³ per atom.", "Band gap (HSEsol): 2.70 eV, indirect, from the zone-boundary point k = (0.5, 0.5, 0) to the zone-boundary point k = (0.5, 0, 0.5). The least direct gap is 2.84 eV, at the zone-boundary point k = (0.5, 0, 0.5). On this structure r²SCAN's gap is 2.29 eV, and its least direct gap is 2.40 eV. Here k is in the reciprocal axes of the conventional cell."]}, "run_times": {"this_calculation": ["The learned potential PET-MAD, first guess at the structure, which DFT may not use (50 atoms): 18 s on 4 vCPUs (AMD EPYC).", "r²SCAN single point, 2 runs (50 atoms): 14 s (45 k-points) and 22 s (2×2×2 k-mesh, spin-polarised) on 16 vCPUs (AMD EPYC).", "r²SCAN single point (50 atoms, 2×2×2 k-mesh): 24 s on 4 vCPUs (AMD EPYC).", "r²SCAN relaxation, 2 runs (50 atoms): 29 s (45 k-points, 2 steps) and 47 s (2×2×2 k-mesh, 7 steps) on 16 vCPUs (AMD EPYC).", "HSEsol relaxation (50 atoms, 2×2×2 k-mesh, 7 steps): 54 min on 32 vCPUs (Intel Xeon).", "r²SCAN single point with band energies, 2 runs (50 atoms, 3×3×3 k-mesh): 37 s (bands at 34 k-points) and 47 s (bands at 38 k-points) on 16 vCPUs (AMD EPYC).", "HSEsol single point with band energies (50 atoms, 3 k-points, bands at 2 k-points): 3.6 min on 32 vCPUs (AMD EPYC).", "Together these used 31 vCPU-hours."]}}